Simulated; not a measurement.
{"formula": "C5H5CdIN6O", "space_group": "P2_1/c", "property": "spin–orbit splittings at the band edges", "method": {"name": "r²SCAN with spin–orbit coupling", "program": "dft", "known_error": "In our tests on 11 semiconductors with no atom heavier than tellurium, r²SCAN's split-off energies were typically 5% under the measured ones (in Carrier and Wei, arXiv:cond-mat/0403409), while its gaps are usually too narrow, and its spin splittings have had only one test against measurement (Sakano et al., arXiv:1205.3005)."}, "notes": ["The bands, and so the gap, were made self-consistent with spin–orbit coupling, with no atom moved.", "The crystal has an inversion, which with time reversal keeps every level twofold, so no band's spins are split.", "The remaining notes are on the crystal's structure and ground state.", "The gap in r²SCAN+rVV10 is typically 20 to 30% too narrow, by our tests.", "With spin–orbit coupling a gap in r²SCAN+rVV10 is usually too narrow, so it needn't be nearer the real one than the gap without."], "caution": "The crystal's structure or ground state is in some doubt; see the notes after the results.", "values": {"r²SCAN_gap_without_the_coupling_eV": 2.56, "r²SCAN_gap_with_the_coupling_eV": 2.37, "valence_top_at": "Γ", "conduction_bottom_at": "Γ", "valence_spin_splitting_meV": 0, "valence_spin_splitting_coefficient_α_eV_Å": 0, "conduction_spin_splitting_meV": 0, "conduction_spin_splitting_coefficient_α_eV_Å": 0}, "structure": {"cell": {"a": 7.173, "b": 10.095, "c": 15.936, "beta": 112.76}, "sites": [["Cd", "4e", 0.2431, 0.0555, 0.1474], ["C", "4e", 0.0912, 0.745, 0.3234], ["C", "4e", 0.09, 0.1705, 0.8483], ["C", "4e", 0.1794, 0.659, 0.7878], ["C", "4e", 0.1835, 0.239, 0.3114], ["C", "4e", 0.1954, 0.689, 0.4133], ["O", "4e", 0.283, 0.2509, 0.0774], ["N", "4e", 0.0888, 0.618, 0.7023], ["N", "4e", 0.0931, 0.1973, 0.2262], ["N", "4e", 0.1098, 0.6046, 0.4518], ["N", "4e", 0.2578, 0.573, 0.5307], ["N", "4e", 0.3901, 0.709, 0.4664], ["N", "4e", 0.4253, 0.6349, 0.5395], ["H", "4e", 0.1613, 0.1394, 0.9185], ["H", "4e", 0.2982, 0.1696, 0.6141], ["H", "4e", 0.325, 0.6156, 0.8282], ["H", "4e", 0.3337, 0.2014, 0.3506], ["H", "4e", 0.4042, 0.2472, 0.0619], ["I", "4e", 0.3667, 0.5428, 0.2132]], "relaxed_in": "r²SCAN+rVV10", "starting_structure": "a measured one from the Crystallography Open Database"}, "ground_state": {"method": "r²SCAN+rVV10", "program": "dft", "energy_above_hull_meV_per_atom": 234, "magnetic_order": "none"}, "notes_on_the_results": {"notes": ["Without the coupling, neither edge is a threefold level that lies clear of the other bands, so no split-off energy is given.", "The remaining notes are on the crystal's structure and ground state.", "The ground state's band edges weren't searched for again with spin–orbit coupling, so its gap with that may be too wide."]}, "run_times": {"this_property": ["r²SCAN single point, 2 runs (76 atoms): 12 s (12 k-points) and 22 s (40 k-points) on 16 vCPUs (AMD EPYC).", "r²SCAN single point with band energies, 2 runs (76 atoms, 12 k-points): 13 s (bands at 5 k-points) and 29 s (bands at 32 k-points) on 16 vCPUs (AMD EPYC).", "r²SCAN+SOC single point with band energies (76 atoms, 12 k-points, with a search for the band edges over many further k-points): 59 s on 16 vCPUs (AMD EPYC).", "Together these used 36 vCPU-minutes."]}}